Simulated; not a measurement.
{"formula": "HfGe2", "space_group": "Cmcm", "property": "dilute substitutional solute", "of": {"solute": "Ga"}, "method": {"name": "r²SCAN supercell, relaxed in a fixed cell and corrected for its strain", "program": "dft", "known_error": "In pure non-magnetic metals, plain r²SCAN missed 22 measured heats of solution by 0.13 eV on average and up to 0.5, 32 changes of volume by 0.6 Å³ and up to 3.8, with transition metals' the worst, and 18 bindings with a vacancy by 0.07 eV and up to 0.2, and all three heats at saturation were 0.3 to 0.7 eV too high; no compound was checked."}, "notes": ["One atom of Ga took the place of one of Ge or Hf in a supercell of 54 atoms that repeats every 9.4 Å, and the atoms were relaxed in the fixed cell. Each of three unlike sites was calculated.", "An element's sites are numbered in the order in which the structure lists them.", "The values leave out spin–orbit coupling."], "values": {"replaces": "Ge", "site": ["Ge", "4c", 0, 0.7499, 0.25], "heat_of_solution_from_its_element_eV": -0.42, "chemical_potential_of_the_replaced_atom_for_that_heat_from_its_element_eV": -0.06, "heat_of_solution_at_saturation_eV": -0.12, "change_of_volume_Å3_per_solute_atom": -1.8}, "structure": {"cell": {"a": 3.788, "b": 15.046, "c": 3.747}, "sites": [["Hf", "4c", 0, 0.1065, 0.25], ["Ge", "4c", 0, 0.4409, 0.25], ["Ge", "4c", 0, 0.7499, 0.25]], "relaxed_in": "r²SCAN", "starting_structure": "a measured one from the Crystallography Open Database"}, "ground_state": {"method": "r²SCAN", "program": "dft", "energy_above_hull_meV_per_atom": 0, "magnetic_order": "none"}, "notes_on_the_results": {"notes": ["Its heat of solution on Ge2 is −0.42 eV, counted from α-Ga (space group Cmce), so dissolving it gives off heat. That is for the growth of the host that favours the solute most, with a chemical potential, counted from the element at 0 K, of −0.06 eV for Ge, in equilibrium with solid HfGe (structure by analogy). The heat would be −0.41 eV on Ge1 and 2.06 eV on Hf, in the growth that favours each. So those differences needn't be site preferences. The Ga prefers the site of Ge2 to that of Hf by 2.59 eV where the host is grown poorest in Ge, and the site of Ge2 to that of Hf by 2.41 eV where it is poorest in Hf. At saturation the heat on Ge2 is −0.12 eV, with chemical potentials, counted from the elements at 0 K, of −0.23 eV for Ga and 0.00 eV for Ge, in equilibrium with solid Hf₄GaGe₇ (structure by analogy). That heat depends on how stable solid Hf₄GaGe₇ really is, for which only a predicted structure was used. With little or no cost even then, it may dissolve far beyond the dilute limit, or form a compound that isn't listed.", "With the Ga on Ge2, relaxing moves the nearest atoms: 4 Ge by 0.03 Å inwards; 4 Hf by 0.03 Å outwards. The Ga stays on the site, and as nearest neighbours has 4 Ge at 2.64 Å and 4 Hf at 2.89 Å. By the cell's stress and the host's bulk modulus, each atom of Ga would shrink the crystal by 1.8 Å³, or 10% of a mean atom's volume. This state has no moments, and no run started with one on the solute.", "On Ge1 the Ga would change the volume by −1.1 Å³, and has 2 Ge at 2.53 Å and 4 Hf at 2.77 Å. On Hf it would change the volume by +4.8 Å³, and has 10 Ge at 2.72 to 3.35 Å.", "No site between the atoms was calculated. Each cell was relaxed again after the Ga had been pushed 0.3 Å off its place, so that no symmetry could hold it. That gained no more than 0.02 eV. A lower form may still have been missed. Zero-point motion and the entropy of vibrations are left out."]}, "run_times": {"this_property": ["Choice of a supercell: 3 s on 16 vCPUs (AMD EPYC).", "r²SCAN single point (6 atoms, 1,296 k-points): 21 s on 4 vCPUs (AMD EPYC).", "r²SCAN single point, 2 runs (6 atoms, 1,296 k-points): 23 s each on 4 vCPUs (AMD EPYC).", "r²SCAN single point, 3 runs (54 atoms, 144 k-points): 2.1 to 3.0 min each on 16 vCPUs (AMD EPYC), summing to 7.7 min.", "r²SCAN relaxation in a fixed cell, 9 runs (54 atoms, 16 k-points): from 30 s (4 steps) to 86 s (6 steps) on 16 vCPUs (AMD EPYC), summing to 7.7 min.", "Together these used 4.2 vCPU-hours.", "Its runs, timed or not, include those on the perfect crystal, but not any shared ones behind its elements' energies and its competing phases."]}}